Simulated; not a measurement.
{"formula": "GaS", "space_group": "P6_3/mmc", "property": "relaxed structure and ground state", "method": {"name": "r²SCAN+D3", "program": "dft", "in_general": "The crystal is relaxed with density functional theory in a plane-wave PAW code, using r²SCAN+D3, with spin. That is r²SCAN, a meta-GGA functional, with the D3(BJ) correction for dispersion forces. DFT starts from a learned potential's guess (PET-MAD or PET-OMat) where that lies near the starting structure, and from the starting structure too where the guess goes far. A few collinear magnetic orders are tried wherever a moment survives, and the relaxation keeps the starting symmetry unless such an order lowers it. All this is at 0 K, for perfectly ordered crystals, without zero-point energy, spin–orbit coupling or a Hubbard U. D3 adds an attraction between pairs of atoms, whose strength goes by their elements and their numbers of neighbours. It is used with Becke–Johnson damping and without its three-body term. D4 has one, but its pair terms differ too, since they depend on charges and have other fitted numbers. In the binding between layers, chains or molecules, that difference outweighed the triples in about half of 38 crystals that we compared. For some elements the pairs' strength can change abruptly with the number of neighbours, which put steps of up to 75 meV per atom in the energies of their measured crystals as we scaled the cells. Such steps turned up with Cr, Mn, Fe, Co, Ni, Ge, Mo, Tc, Ru, Pd, In, Sn, W, Re, Tl and Pb, though seldom with some of them."}, "values": {"volume_Å3_per_atom": 21.56, "density_g_per_cm3": 3.92, "formation_energy_eV_per_atom": -0.779, "band_gap_eV": 1.9, "least_direct_gap_eV": 2.27, "magnetic_order": "none"}, "structure": {"cell": {"a": 3.578, "c": 15.553}, "sites": [["Ga", "4f", "1/3", "2/3", 0.1717], ["S", "4f", "1/3", "2/3", 0.603]], "relaxed_in": "r²SCAN+D3", "starting_structure": "a measured one from the Crystallography Open Database", "before_relaxation": {"space_group": "P6_3/mmc", "cell": {"a": 3.585, "c": 15.5}, "sites": [["Ga", "4f", "1/3", "2/3", 0.17], ["S", "4f", "1/3", "2/3", 0.6]]}}, "measured": ["Measured at an unlisted temperature: a = 3.585 Å and c = 15.500 Å (Wyckoff, Crystal Structures, volume 1, 1963; COD 9008966). The relaxed volume is 0.1% smaller. In the measured cell, the relaxed fractional coordinates put every atom within 0.05 Å of its measured place."], "notes_on_the_results": {"notes": ["Relaxed GaS: space group P6_3/mmc, 8 atoms in the primitive cell, 21.56 Å³ per atom, 3.92 g/cm³", "Neighbours: Ga has 3 S at 2.33 Å and 1 Ga at 2.44 Å [GaS₃, with angles of 101°]. S has 3 Ga at 2.33 Å.", "The strongest bonds, judged by their lengths, form layers, and the shortest contact between those is S–S at 3.81 Å.", "Formation energy: −0.779 eV per atom, from α-Ga (space group Cmce) and orthorhombic S₈ (space group Fddd).", "Magnetism: no moments survive from a start with parallel spins.", "Band gap (r²SCAN+D3): 1.90 eV, indirect, from Γ to M. The least direct gap is 2.27 eV, at Γ."]}, "run_times": {"this_calculation": ["r²SCAN+D3 single point (8 atoms, 98 k-points, spin-polarised): 9 s on 4 vCPUs (Intel Xeon).", "r²SCAN+D3 relaxation, 2 runs (8 atoms): 17 s (363 k-points, 4 steps) and 18 s (98 k-points, 8 steps) on 4 vCPUs (Intel Xeon).", "r²SCAN+D3 single point with band energies, 2 runs (8 atoms, 98 k-points): 3 s (bands at 8 k-points) and 6 s (bands at 53 k-points) on 4 vCPUs (Intel Xeon).", "s-dftd3, D3 dispersion energies at several volumes (8 atoms): 1 s on 4 vCPUs (AMD EPYC).", "Together these used 3.6 vCPU-minutes."]}}